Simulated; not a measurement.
{"step": "CH3C* → CH3* + C*", "face": "CoAl(110)", "about": "Part of a network of reactions for the thermal atomic layer deposition of CoAl on itself. The slab was cut from the crystal at rev-vdW-DF2's lattice (a = 2.839 Å), and is 6.2 Å thick, with its lowest 50% of atoms held and Al and Co outermost. It's the face that NiAl and RhAl have lowest in rev-vdW-DF2, and its surface energy is 5% above that of CoAl's own lowest, (210), at the middle of the film's range of chemical potentials. In rev-vdW-DF2's tests of this slab with Cl, CO and an adatom, a finer k-mesh than the energies' moved an energy of adsorption by up to 0.02 eV (0.8%), a wider cell (where the site was the same) by 0.006 eV (0.3%), and more held layers by 0.04 eV (1.9%), where the percentages are of those energies' mean size. The clean slab has no moment in rev-vdW-DF2, but r²SCAN+rVV10 has a magnetic state that is 41 meV an atom lower, which isn't used.", "method": "Plane-wave PAW DFT in our DFT code. rev-vdW-DF2 made the structures and vibrations, from starts that learned potentials proposed, and r²SCAN+rVV10, optB88-vdW and RPBE are single points on those structures. optB88-vdW is close kin to rev-vdW-DF2, so their agreement shows little, and RPBE has no dispersion, so it binds large fragments too weakly. A star marks what is adsorbed. Each fragment is alone in its cell on a clean face, where a film that grows is crowded and rough. Energies are electronic, with no zero-point energy unless they say so. The slab is Al32Co32, with its lowest 32 atoms held, in a cell of 0.91 nm² by 22.5 Å, with a dipole correction. Its k-mesh is 2×2 shifted for structures and 3×3 shifted for energies, which are extrapolated from a Gaussian smearing of 0.2 eV. Each energy had a search for lower electronic states. rev-vdW-DF2's also tested for a magnet, and the other methods have spin only where it found one. Wavenumbers are with the slab held still, so by the reduced mass the stretch of a bond to one of its atoms is too low, by up to about half where that atom is much the lighter. Reactants and products are each at their lowest found, and apart, from runs that aren't among those timed here. Atoms count as bonded within 1.22 times the sum of their covalent radii plus 0.1 Å, and hollows of different stacking aren't told apart.", "search": "The learned potential PET-MAD began 18 scans and 40 guesses with the bonds half made, and refined the lowest, which it also tried at 24 other places. Another learned potential climbed from 32 copies of the lowest tops. DFT tried 1 of the lowest paths, and a lower one may exist. Moves between sites and conformers are taken to be faster than the step. One calculator jumped between all these structures, which is the likely cause of any warning on its trajectory's energy.", "known_errors": ["Against 15 barriers of small molecules on Ru, Rh, Ir and NiAl, derived from measurements (three are those of functionals that match molecular beams, one of them RPBE), the mean absolute error was 0.41 eV (46% of the mean size) in rev-vdW-DF2, 0.50 (55%) in r²SCAN+rVV10, 0.35 (39%) in optB88-vdW and 0.16 (18%) in RPBE. On average rev-vdW-DF2 put the 7 from the gas 0.56 eV (77%) too low, the 5 splittings on the surface 0.29 eV (31%) too low and the 3 recombinations 0.28 eV (22%) too high. In rev-vdW-DF2, 29 differences between them of over 0.2 eV (0.87 on average) were 58% off, and 86% had the right sign. So rev-vdW-DF2 missed our pass mark (0.2 eV and 25%, with differences under 50% off and 85% right in sign). RPBE met it. Trends between faces are barely tested. No measured case had a halogen, a precursor or a large ligand, or was on Mo or a silicide.", "A random 162 steps were searched again on PET-MAD alone, about three times as hard and from another seed. In rev-vdW-DF2 its top was over 0.1 eV lower (about 14% of a typical barrier) in 24, and that much higher in 11. Only 10 of the lower ones were converged saddles that lead to the products, and those were at most 0.5 eV lower.", "As a test of the program alone, VASP made r²SCAN+rVV10 single points on the same structures for 1099 steps of smaller fragments without spin. Its barriers differed from our DFT code's by a mean 0.004 eV (0.6% of their mean size), and by at most 0.03."], "outcome": "The top is a saddle that was converged on DFT's forces, with a negative curvature along its mode. DFT relaxations from its two sides gave the structures before and after it. Those could stop at 0.05 eV/Å, so either may be a shelf and no true minimum.", "top_above_the_reactants_eV": {"rev-vdW-DF2": 1.62, "r²SCAN+rVV10": 1.61, "optB88-vdW": 1.63, "RPBE": 1.86, "range": "0.25 eV, 15% of their mean size (0.02 eV without RPBE)"}, "reaction_energy_eV": {"rev-vdW-DF2": 0.46, "r²SCAN+rVV10": 0.26, "optB88-vdW": 0.52, "RPBE": 0.81, "range": "0.55 eV, 107% of their mean size (0.26 eV without RPBE)", "signs": "agree"}, "rates": {"about": "By transition-state theory, at kT/h over the highest in free energy of the top and the two sides, with no tunnelling, diffusion or count of equivalent paths. Where two fragments meet, a constant is per site, and is to be multiplied by both coverages. The adsorbate's atoms vibrate harmonically on a rigid slab, with imaginary modes and those under 50 cm⁻¹ raised to that, which understates the entropy of what is loosely bound.", "°C": [200, 300, 400], "forward": {"rev-vdW-DF2_zero_point_change_to_the_top_eV": -0.05, "rev-vdW-DF2_prefactor_over_the_top_at_300_°C_per_s": "4.8e+12", "log10_rate_constant_per_s": {"rev-vdW-DF2": [-4.1, -1.1, 0.9], "r²SCAN+rVV10": [-4.0, -1.0, 1.1], "optB88-vdW": [-4.2, -1.2, 0.9], "RPBE": [-6.7, -3.2, -0.8], "range": [2.7, 2.2, 1.9], "range_without_RPBE": [0.2, 0.2, 0.2]}}, "backward": {"rev-vdW-DF2_zero_point_change_to_the_top_eV": 0.03, "rev-vdW-DF2_prefactor_over_the_top_at_300_°C_per_s": "4.0e+13", "log10_rate_constant_per_s": {"rev-vdW-DF2": [0.8, 3.1, 4.7], "r²SCAN+rVV10": [-1.2, 1.5, 3.3], "optB88-vdW": [1.4, 3.6, 5.1], "RPBE": [2.1, 4.1, 5.6], "range": [3.3, 2.6, 2.3], "range_without_RPBE": [2.6, 2.1, 1.8]}}}, "in_rev-vdW-DF2": {"apart": {"CH3C*": "C to 2 Al and 2 Co", "CH3*": "C to 1 Al and 2 Co", "C*": "C to 3 Al and 2 Co"}, "along_the_path": {"before": {"eV_against_the_top_on_the_structures_mesh": -1.64, "parting_C1–C2_Å": 1.49, "bonded": "C to 2 Al and 2 Co"}, "top": {"eV_against_the_top_on_the_structures_mesh": 0.0, "parting_C1–C2_Å": 2.06, "bonded": "C to 3 Al and 2 Co; C to 1 Co"}, "after": {"eV_against_the_top_on_the_structures_mesh": -1.16, "parting_C1–C2_Å": 3.28, "bonded": "C to 3 Al and 2 Co; C to 2 Co; H to 1 Co"}}, "at_the_top": {"bonds_to_the_slab_Å": {"C1–Co(s)": [1.73, 1.76], "C1–Al(s)": [2.11, 2.11, 2.49], "C2–Co(s)": [2.19]}, "own_bonds_Å": {"C2–H3": 1.09, "C2–H4": 1.09, "C2–H5": 1.1}, "bader_charge_e": -1.48, "bader_charges_e": {"C1": -1.41, "C2": -0.17, "H3": 0.02, "H4": 0.02, "H5": 0.05}, "work_function_eV": {"clean": 5.0, "with_it": 4.71}, "d_band_centre_of_the_bonded_atoms_when_clean_eV": -0.72, "largest_move_of_a_slab_atom_Å": 0.31, "wavenumbers_cm-1": "414i 38 134 242 335 515 664 817 857 1147 1381 1389 2950 3042 3072", "structure_Å": "C1 0.00 0.00 0.44; C2 -0.67 -0.95 2.13; H3 -1.14 -0.06 2.55; H4 0.33 -1.11 2.55; H5 -1.30 -1.83 2.33; Al(s) 0.00 0.00 -2.05; Al(s) -1.66 1.20 -0.06; Al(s) 1.68 -1.16 -0.06; Co(s) 0.97 1.37 -0.07; Co(s) -0.96 -1.36 0.00"}}, "run_times": ["a search for a fragment's poses with the learned potential PET-MAD (69 atoms): 177 s on 16 vCPUs (AMD EPYC).", "a search for a step's saddles with the learned potential PET-MAD (69 atoms): 947 s on 16 vCPUs (AMD EPYC).", "rev-vdW-DF2 search for a saddle and its ends in our DFT code, with the learned potential PET-MAD choosing the steps (69 atoms): 396 s on 16 vCPUs (AMD EPYC).", "rev-vdW-DF2 relaxation of a slab in our DFT code (64 atoms): 17 s on 16 vCPUs (AMD EPYC).", "rev-vdW-DF2 single point on a slab in our DFT code, with a search for lower electronic states, 3 runs (64 to 69 atoms): 11 to 382 s each on 16 vCPUs (AMD EPYC).", "r²SCAN+rVV10 single point on a slab in our DFT code, with a search for lower electronic states, 2 runs (64 to 69 atoms): 62 to 73 s each on 16 vCPUs (AMD EPYC).", "optB88-vdW single point on a slab in our DFT code, with a search for lower electronic states, 2 runs (64 to 69 atoms): 23 to 40 s each on 16 vCPUs (AMD EPYC).", "RPBE single point on a slab in our DFT code, with a search for lower electronic states, 2 runs (64 to 69 atoms): 15 to 25 s each on 16 vCPUs (AMD EPYC).", "searches for saddles and their ends with a learned potential, and not DFT (69 atoms): 48 s on one shared H100.", "rev-vdW-DF2 force constants of an adsorbate by finite differences in our DFT code (69 atoms): 338 s on 16 vCPUs (AMD EPYC)."]}